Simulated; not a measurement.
{"material": "Fm-3m Co(100) on Fm-3m ScAs(100)", "family": "joints between two conductors", "design": {"substrate": "ScAs", "film": "Co Fm-3m", "fit": 1}, "method": "One abrupt interface between two stoichiometric slabs in vacuum, at 0 K, with the film strained to the substrate. Indices are on the axes of each space group's standard setting. Each crystal was relaxed beforehand in r²SCAN+rVV10 in VASP. The learned potential PET-MAD ranked its faces and endings, and with D3 chose the arrangement, and but for magnetic metals and some other magnets set the film's thinning and inner displacements and each slab's far face, which DFT holds as they are. r²SCAN+rVV10 in our DFT code (PAW, 480 eV, dipole correction) relaxed up to 6 Å on each side of the interface, and the same atoms of each slab alone, for up to three pairs of endings. The values are those of the pair with the highest work of separation less the cost of its two cuts, which is the potential's less what the bare slabs gain in DFT.", "check_against_measurements": {"summary": "The works were compared with published values for 30 pairs. The 6 pairs of solid elements, whose values rest on estimated surface energies, were 0.27 J/m² off (root mean square), but the 24 of a metal on a carbide, nitride or boride, mostly measured as liquid drops and then raised by 28% (the median by which the solid metals' calculated surface energies exceed their liquids' measured surface tensions), were 1.3 J/m² too high on average, and their differences hardly beat predicting none (1.15 against 1.26 J/m²). The work functions of 41 faces, nearly all of elements, were 0.31 eV off, and 0.11 eV too low on average. Works between other compounds, and the distance, are unchecked. About a fifth of the library was added after this comparison: most of its magnets, ordered alloys and semimetals, every crystal of over 24 atoms, and those with Pr, Nd or a noble gas.", "properties": {"work of separation": {"bar": "missed, with an error in a change of 1.18 J/m², against a bar of 0.45 and 1.44 for predicting no change", "least_change_taken_as_resolved": "1.45 J/m²"}, "contact potential": {"bar": "missed, with an error in a change of 0.41 eV, against a bar of 0.30 and 0.82 for predicting no change", "least_change_taken_as_resolved": "0.45 eV"}}}, "warnings": ["Nothing tests how far the two crystals would react in time, or whether this interface could be grown. Other faces, endings or oxygen contents can give very different values."], "caution": "Some of these results are doubtful; see the notes after them.", "substrate": {"formula": "ScAs", "space_group": "Fm-3m", "lattice_lengths_A": [5.47, 5.47, 5.47], "face": "(100)", "cells_in_the_ending": 1, "outer_planes_before_relaxing": "ScAs, ScAs at 2.7 Å", "on_the_relaxed_bare_face": "each element's outermost atom lies at a depth of 0.0 Å for As and 0.2 Å for Sc", "bare_work_function_eV": 4.34}, "film": {"formula": "Co", "space_group": "Fm-3m", "lattice_lengths_A": [3.502, 3.502, 3.502], "face": "(100)", "cells_in_the_ending": 1, "outer_planes_before_relaxing": "Co, Co at 1.8 Å", "note": "The lattice lengths are the unstrained crystal's, and the bare levels the strained film's.", "bare_work_function_eV": 4.5}, "fit": "5 cells of Co(100) on 2 of ScAs(100), with [031] along [001], in 29.9 Å² and 55 atoms; the film is strained by −1.2% and −1.2% in the plane and +1.3% along its normal", "values": {"work_of_separation_J_per_m2": 2.28, "shortest_distance_across_A": 2.45, "contact_potential_eV": 0.16}, "standard_errors": {}, "definitions": {"work_of_separation_J_per_m2": "The energy to part the interface into two relaxed slabs, with the film still strained.", "shortest_distance_across_A": "The shortest distance between an atom of the substrate and one of the film.", "contact_potential_eV": "The film's work function less the substrate's, on the bare faces that join."}, "search": ["the learned potential PET-MAD, with D3's dispersion, relaxed 32 placings, and has a work of separation of 3.26 J/m² for this one", "ScAs ends, before relaxing and in one cell of its face, in ScAs, ScAs at 2.7 Å", "the potential has no spin, and was given Ni in place of Co", "in the search, ferromagnetic Co kept its bulk's structure throughout"], "other_endings": [], "bonding": "shortest distance across 2.45 Å (Co–As, the film's atom first); contacts within 1.17 times their covalent radii and 0.7 Å of both atoms' shortest: Co–As 13.4 per nm² at 2.45 Å, Co–Sc 16.7 per nm² at 2.53–2.89 Å", "structure": {"cell_A": [[3.868, 3.868, 0.0], [-3.868, 3.868, 0.0], [0.0, 0.0, 38.4]], "symbols": "Sc As Sc As Sc As Sc As Sc As Sc As Sc As Sc As Sc As Sc As Co Co Co Co Co Co Co Co Co Co Co Co Co Co Co Co Co Co Co Co Co Co Co Co Co Co Co Co Co Co Co Co Co Co Co", "substrate_atoms": 20, "positions_from_the_learned_potential_A": [[-0.0, 0.0, 7.52], [1.94, 1.94, 7.34], [1.93, 1.94, 10.13], [3.87, 3.87, 10.16], [0.0, 0.0, 12.87], [1.93, 1.93, 12.87], [-1.93, 5.8, 15.63], [-0.0, 7.73, 15.53], [0.0, 7.73, 18.15], [-1.93, 5.8, 18.42], [-0.0, 3.87, 7.52], [-1.93, 1.94, 7.34], [-1.93, 1.94, 10.13], [-0.0, 3.87, 10.16], [0.0, 3.87, 12.87], [1.93, 5.8, 12.87], [-1.93, 1.93, 15.63], [0.0, 3.87, 15.59], [0.0, 3.86, 18.26], [1.93, 5.8, 18.41], [-1.54, 3.08, 31.06], [-0.77, 1.54, 29.29], [-1.54, 3.08, 27.51], [-0.77, 1.54, 25.74], [-1.54, 3.08, 23.97], [-0.77, 1.54, 22.19], [-1.54, 3.08, 20.42], [0.78, 2.31, 31.06], [-2.32, 4.63, 29.29], [0.78, 2.31, 27.51], [-2.32, 4.63, 25.74], [0.78, 2.31, 23.97], [-2.32, 4.63, 22.19], [0.78, 2.31, 20.42], [1.55, 4.63, 31.06], [2.32, 3.08, 29.29], [1.55, 4.63, 27.51], [2.32, 3.08, 25.74], [1.55, 4.63, 23.97], [2.32, 3.08, 22.19], [1.55, 4.63, 20.42], [0.0, 7.73, 31.06], [0.78, 6.18, 29.29], [0.0, 7.73, 27.51], [0.78, 6.18, 25.74], [0.0, 7.73, 23.97], [0.78, 6.18, 22.19], [0.0, 7.73, 20.42], [-0.77, 5.4, 31.06], [0.0, 3.86, 29.29], [-0.77, 5.4, 27.51], [0.0, 3.86, 25.74], [-0.77, 5.4, 23.97], [0.0, 3.86, 22.19], [-0.77, 5.4, 20.42]], "relaxed_positions_A": [[-0.0, 0.0, 7.52], [1.94, 1.94, 7.34], [1.93, 1.94, 10.13], [3.87, 3.87, 10.16], [0.0, 0.0, 12.87], [1.93, 1.93, 12.87], [-1.93, 5.8, 15.57], [0.0, 7.73, 15.55], [0.0, 7.73, 18.21], [-1.93, 5.8, 18.35], [-0.0, 3.87, 7.52], [-1.93, 1.94, 7.34], [-1.93, 1.94, 10.13], [-0.0, 3.87, 10.16], [0.0, 3.87, 12.87], [1.93, 5.8, 12.87], [-1.93, 1.93, 15.57], [0.0, 3.87, 15.56], [0.0, 3.86, 18.2], [1.93, 5.8, 18.35], [-1.54, 3.09, 31.13], [-0.77, 1.54, 29.35], [-1.54, 3.09, 27.58], [-0.77, 1.54, 25.8], [-1.54, 3.09, 24.03], [-0.78, 1.57, 22.28], [-1.6, 3.1, 20.47], [0.78, 2.31, 31.13], [-2.32, 4.63, 29.35], [0.78, 2.31, 27.58], [-2.32, 4.63, 25.8], [0.77, 2.31, 24.03], [-2.28, 4.64, 22.28], [0.76, 2.25, 20.47], [1.55, 4.63, 31.13], [2.32, 3.09, 29.35], [1.55, 4.63, 27.58], [2.32, 3.09, 25.8], [1.55, 4.62, 24.03], [2.29, 3.08, 22.28], [1.61, 4.62, 20.47], [0.0, 7.73, 31.13], [0.78, 6.18, 29.35], [0.0, 7.73, 27.58], [0.78, 6.18, 25.8], [0.0, 7.73, 24.02], [0.79, 6.15, 22.28], [0.0, 7.73, 20.73], [-0.77, 5.41, 31.13], [0.0, 3.86, 29.35], [-0.77, 5.41, 27.58], [0.0, 3.86, 25.8], [-0.76, 5.4, 24.03], [0.0, 3.86, 22.19], [-0.75, 5.47, 20.47]], "largest_force_eV_per_A": 0.035}, "notes_on_the_results": {"warnings": ["ScAs has few states at its Fermi level, which its faces, strain or doping can therefore move, and it's calculated without spin–orbit coupling."]}, "run_times": ["structure search with the learned potential PET-MAD and D3 (55 atoms): 98 s on 16 vCPUs (AMD EPYC).", "r²SCAN+rVV10 relaxation of a slab in our DFT code, 3 runs (20 to 55 atoms): 27 to 782 s each on 16 vCPUs (Intel Xeon).", "r²SCAN+rVV10 single point of a slab in our DFT code (55 atoms): 710 s on 60 vCPUs (Intel Xeon).", "r²SCAN+rVV10 single point of a slab in our DFT code, 2 runs (20 to 35 atoms): 87 to 393 s each on 16 vCPUs (Intel Xeon)."]}